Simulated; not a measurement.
{"formula": "AgB4O6F", "space_group": "C2", "property": "electronic permittivity and Born charges", "method": {"name": "HSE06 perturbation theory, with the ions held, on the structure from r²SCAN", "program": "dft", "known_error": "In our tests of HSE06 on 19 crystals without moments, the electronic permittivity was typically 2% from the measured one, and at worst 35% too low."}, "notes": ["The indices and the reflectance, at normal incidence, hold well below the gap and above the vibrations, and the polarisability is by Clausius and Mossotti's relation. A single permittivity is a mean over directions, and the single index and the reflectance follow from the mean electronic permittivity. The principal indices are listed lowest first, and the birefringence is their spread.", "Tensors have x along a and y in the plane of a and b, and a Born tensor is that of the atom at its site's listed position, with a row for each direction of the field. An element's sites are numbered in the structure's order.", "The structure's stability wasn't tested in HSE06.", "The remaining notes are on the crystal's structure and ground state.", "r²SCAN puts Cu's and Ag's filled d levels too high, so such a compound's gap is typically 0.8 to 1.5 eV too narrow, and can close."], "structure": {"cell": {"a": 11.402, "b": 6.558, "c": 7.847, "beta": 109.31}, "sites": [["Ag", "4c", 0.1473, 0, 0.2229], ["B", "4c", 0.0604, 0.3124, 0.8246], ["B", "4c", 0.0968, 0.6654, 0.7868], ["B", "4c", 0.12, 0.5416, 0.2919], ["B", "4c", 0.1935, 0.0142, 0.8103], ["O", "4c", 0.0259, 0.7049, 0.2621], ["O", "4c", 0.0622, 0.3484, 0.2103], ["O", "4c", 0.0995, 0.1132, 0.8526], ["O", "4c", 0.1419, 0.468, 0.8283], ["O", "4c", 0.1873, 0.8058, 0.7982], ["O", "4c", 0.2127, 0.617, 0.2182], ["F", "4c", 0.1742, 0.5094, 0.4796]], "relaxed_in": "r²SCAN", "starting_structure": "a guess, made by putting other elements into another crystal's structure, and relaxing or resizing it with learned potentials"}, "values": {"electronic_permittivity": 2.43, "refractive_index": 1.56, "principal_refractive_indices": [1.452, 1.61, 1.611], "birefringence": 0.159, "reflectance_below_the_gap": 0.048, "electronic_polarisability_Å3_per_formula_unit": 10.7, "electronic_permittivity_tensor": [[2.59, 0, 0.03], [0, 2.59, 0], [0.03, 0, 2.11]], "born_charges_e": [{"site": "Ag", "mean": 1.39, "tensor": [[1.53, -0.03, 0.06], [0.02, 1.6, -0.1], [0.11, -0.07, 1.05]]}, {"site": "B1", "mean": 2.17, "tensor": [[2.62, -0.26, 0.3], [0.1, 2.96, -0.23], [0.27, -0.25, 0.93]]}, {"site": "B2", "mean": 2.22, "tensor": [[2.78, 0.28, 0.42], [0.41, 2.83, -0.24], [0.37, -0.17, 1.05]]}, {"site": "B3", "mean": 2.52, "tensor": [[2.83, 0.21, 0.05], [0.03, 2.34, 0.13], [0.07, -0.05, 2.39]]}, {"site": "B4", "mean": 2.35, "tensor": [[2.98, 0.36, -0.4], [-0.21, 3.03, 0.17], [-0.4, 0.08, 1.05]]}, {"site": "O1", "mean": -1.57, "tensor": [[-2.34, 0.14, -0.33], [0.18, -1.57, 0.03], [-0.34, 0.07, -0.79]]}, {"site": "O2", "mean": -1.59, "tensor": [[-2.03, -0.36, -0.27], [-0.29, -1.82, -0.3], [-0.3, -0.33, -0.91]]}, {"site": "O3", "mean": -1.64, "tensor": [[-1.89, 0.79, 0.11], [0.8, -2.24, 0.03], [0.11, 0.07, -0.78]]}, {"site": "O4", "mean": -1.55, "tensor": [[-1.54, -0.28, -0.13], [-0.3, -2.43, 0.23], [-0.09, 0.2, -0.68]]}, {"site": "O5", "mean": -1.64, "tensor": [[-1.58, -0.72, -0.04], [-0.66, -2.71, -0.06], [-0.05, -0.12, -0.64]]}, {"site": "O6", "mean": -1.63, "tensor": [[-2.6, 0.27, 0.42], [0.22, -1.38, 0.03], [0.44, -0.01, -0.91]]}, {"site": "F", "mean": -1.05, "tensor": [[-0.76, -0.01, -0.19], [0.03, -0.6, 0.07], [-0.19, 0.13, -1.77]]}]}, "ground_state": {"method": "r²SCAN", "program": "dft", "energy_above_hull_meV_per_atom": 1, "magnetic_order": "none"}, "notes_on_the_results": {"notes": ["Light that passes straight through the layers has indices of 1.610 and 1.610, which differ by 0.000."]}, "run_times": {"this_property": ["HSE06 single point (24 atoms, 15 k-points): 12 s on 16 vCPUs (AMD EPYC).", "HSE06 DFPT permittivity and Born charges with their ground state (24 atoms, 15 k-points, further k-points of its own for the field's response): 2.1 min on 16 vCPUs (AMD EPYC).", "Together these used 37 vCPU-minutes."]}}